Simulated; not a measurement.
{"formula": "MnH2C6O4S", "space_group": "C2/c", "property": "phonon spectrum", "method": {"name": "harmonic phonons by finite displacements in r²SCAN+rVV10", "program": "The DFT code for the forces and phonopy 4.13 for the interpolation, with our own scripts for the force constants and sums", "known_error": "In our tests of r²SCAN on magnetic insulators, mostly with a U, the highest optical frequency at Γ, without any longitudinal shift, was typically 1% from the measured one and at worst 35% (17 crystals), and the entropy, which lacks the spins' part, up to 22% too low (4)."}, "notes": ["The force constants are from frozen waves at 8 distinct wavevectors, on a superlattice that is at least 9 Å across.", "Its magnetic state has less symmetry than its space group, as has any distortion that comes with it, which can split modes, and where it makes two kinds of one named point, the softer is listed.", "The LO–TO splitting is from Born charges and ε∞ found by perturbation theory with PBEsol+U, on the crystal as relaxed in PBEsol+U, with a U of 3.9 eV on Mn, so the longitudinal modes and the highest frequency are less sure than the rest.", "The sums over the modes are given whether or not the crystal survives to each temperature, and leave out anharmonicity, thermal expansion and the spins' part.", "An instability between the calculated wavevectors could be missed, as could a weak one to a uniform strain.", "The Debye temperature is that of a Debye spectrum with the same mean frequency, and can lie far from the usual one, which rests on the sound waves.", "Wavevectors q are in the reciprocal axes of the conventional cell. After ≡ comes the shortest equivalent one.", "The remaining notes are on the crystal's structure and ground state.", "Without a U, the gap in r²SCAN+rVV10 of a compound with moments on an open d shell can be several times too narrow.", "r²SCAN+rVV10 can choose the wrong magnetic order, or give one to a crystal that really has none."], "caution": "Some of these results are doubtful; see the notes after them.", "structure": {"cell": {"a": 4.562, "b": 26.264, "c": 6.033, "beta": 110.16}, "sites": [["Mn", "4e", 0, 0.2228, 0.25], ["H", "8f", 0.2246, 0.4277, 0.9668], ["C", "8f", 0.071, 0.369, 0.1611], ["C", "8f", 0.1227, 0.4173, 0.0976], ["C", "8f", 0.1399, 0.3248, 0.0345], ["O", "8f", 0.0236, 0.2842, 0.4881], ["O", "8f", 0.1518, 0.1696, 0.0547], ["S", "4e", 0, 0.4624, 0.25]], "relaxed_in": "r²SCAN+rVV10", "starting_structure": "a measured one from the Crystallography Open Database"}, "values": {"has_imaginary_modes": null, "highest_frequency_cm-1": 3240, "optical_frequencies_at_gamma_cm-1": [35, 42, 70, 92, 93, 141, 148, 151, 158, 164, 174, 181, 186, 192, 199, 207, 209, 211, 225, 235, 251, 269, 294, 303, 306, 324, 359, 378, 402, 443, 446, 468, 469, 498, 499, 627, 628, 636, 637, 680, 684, 739, 740, 750, 757, 770, 771, 833, 833, 835, 836, 844, 847, 876, 877, 884, 888, 1068, 1071, 1149, 1151, 1168, 1169, 1355, 1356, 1370, 1374, 1425, 1428, 1460, 1484, 1509, 1512, 1551, 1553, 1555, 1567, 3239, 3239, 3240, 3240], "frequencies_at_zone_boundary_cm-1": {"q = (1, 0, 0) ≡ (0, 1, 0)": [8, 22, 28, 38, 48, 61, 92, 96, 131, 148, 152, 159, 164, 174, 182, 186, 192, 199, 208, 208, 210, 224, 235, 259, 268, 293, 304, 306, 324, 363, 378, 401, 447, 448, 468, 469, 498, 499, 627, 628, 636, 637, 680, 685, 740, 740, 750, 757, 770, 771, 833, 833, 835, 837, 843, 847, 876, 877, 888, 888, 1068, 1071, 1149, 1151, 1168, 1169, 1356, 1370, 1372, 1375, 1428, 1428, 1482, 1485, 1508, 1512, 1551, 1553, 1555, 1570, 3239, 3239, 3240, 3240], "q = (1, 0, 1/2) ≡ (0, 1, 1/2)": [43, 43, 56, 56, 102, 102, 112, 112, 128, 128, 144, 144, 166, 167, 181, 181, 190, 190, 194, 194, 202, 202, 250, 250, 298, 298, 303, 303, 354, 354, 392, 392, 442, 442, 475, 475, 493, 493, 624, 624, 639, 639, 673, 673, 718, 718, 758, 758, 792, 793, 832, 832, 839, 839, 854, 854, 877, 877, 884, 884, 1071, 1071, 1146, 1146, 1174, 1174, 1355, 1356, 1375, 1375, 1426, 1426, 1464, 1464, 1517, 1517, 1550, 1551, 1561, 1561, 3239, 3239, 3240, 3240], "q = (0, 0, 1/2)": [46, 46, 58, 58, 102, 102, 110, 110, 128, 128, 144, 144, 166, 166, 181, 181, 190, 190, 195, 195, 202, 202, 250, 250, 298, 298, 303, 303, 354, 354, 392, 392, 441, 441, 475, 475, 493, 493, 624, 624, 639, 639, 673, 673, 718, 718, 758, 758, 793, 793, 832, 832, 839, 839, 854, 854, 877, 877, 884, 884, 1071, 1071, 1146, 1146, 1173, 1173, 1356, 1356, 1375, 1375, 1426, 1426, 1464, 1464, 1516, 1516, 1551, 1551, 1561, 1561, 3239, 3239, 3240, 3240], "q = (1/2, 1/2, 0)": [59, 69, 72, 77, 96, 101, 110, 110, 132, 133, 143, 144, 163, 167, 182, 183, 197, 197, 209, 210, 218, 219, 241, 242, 272, 272, 309, 310, 343, 344, 390, 390, 443, 443, 470, 470, 490, 490, 622, 623, 641, 641, 679, 683, 743, 746, 757, 757, 773, 774, 830, 830, 833, 834, 845, 845, 878, 878, 883, 885, 1070, 1070, 1148, 1149, 1169, 1170, 1355, 1358, 1366, 1366, 1423, 1423, 1464, 1464, 1521, 1521, 1558, 1558, 1608, 1609, 3239, 3240, 3240, 3240], "q = (1/2, 1/2, 1/2)": [67, 73, 74, 77, 79, 90, 114, 129, 133, 135, 137, 156, 165, 165, 169, 179, 184, 184, 195, 197, 208, 211, 230, 233, 288, 293, 304, 321, 326, 362, 384, 396, 438, 442, 475, 476, 493, 502, 620, 622, 633, 642, 672, 673, 715, 715, 758, 764, 792, 792, 827, 827, 836, 842, 854, 854, 877, 879, 884, 885, 1068, 1071, 1146, 1148, 1172, 1173, 1349, 1355, 1371, 1371, 1422, 1425, 1460, 1462, 1517, 1520, 1551, 1567, 1580, 1651, 3239, 3239, 3240, 3240]}, "dispersion_cm-1": {"(ζ, 0, 0)": {"ζ = 0": [0, 0, 0, 36, 42, 70, 92, 94, 141, 148, 151, 164, 164, 174, 181, 186, 199, 207, 208, 211, 225, 225, 235, 251, 269, 303, 305, 307, 324, 359, 378, 402, 443, 446, 468, 469, 498, 499, 627, 628, 636, 637, 680, 684, 739, 740, 753, 757, 771, 775, 833, 835, 836, 836, 843, 847, 877, 877, 884, 888, 1068, 1071, 1149, 1151, 1168, 1169, 1355, 1359, 1370, 1374, 1425, 1428, 1460, 1484, 1509, 1523, 1551, 1553, 1567, 1597, 3239, 3239, 3240, 3240], "ζ = 1/2*": [61, 69, 73, 74, 99, 100, 110, 111, 132, 132, 143, 144, 164, 166, 182, 183, 196, 197, 209, 210, 217, 219, 241, 241, 271, 272, 309, 310, 343, 344, 390, 390, 443, 443, 470, 470, 490, 490, 623, 623, 641, 641, 679, 683, 743, 746, 757, 757, 773, 774, 830, 831, 833, 834, 845, 845, 878, 878, 883, 885, 1070, 1070, 1148, 1150, 1169, 1170, 1355, 1358, 1366, 1366, 1423, 1423, 1464, 1464, 1521, 1521, 1558, 1558, 1608, 1609, 3239, 3240, 3240, 3240], "ζ = 1": [8, 22, 28, 38, 48, 61, 92, 96, 131, 148, 152, 159, 164, 174, 182, 186, 192, 199, 208, 208, 210, 224, 235, 259, 268, 293, 304, 306, 324, 363, 378, 401, 447, 448, 468, 469, 498, 499, 627, 628, 636, 637, 680, 685, 740, 740, 750, 757, 770, 771, 833, 833, 835, 837, 843, 847, 876, 877, 888, 888, 1068, 1071, 1149, 1151, 1168, 1169, 1356, 1370, 1372, 1375, 1428, 1428, 1482, 1485, 1508, 1512, 1551, 1553, 1555, 1570, 3239, 3239, 3240, 3240]}, "(0, ζ, 0)": {"ζ = 0": [0, 0, 0, 35, 42, 70, 92, 93, 141, 148, 151, 158, 164, 174, 181, 186, 192, 199, 207, 209, 211, 225, 235, 258, 269, 294, 303, 306, 324, 365, 378, 402, 446, 450, 468, 469, 498, 499, 627, 628, 636, 637, 680, 685, 740, 740, 750, 757, 770, 771, 833, 833, 836, 836, 844, 847, 876, 877, 888, 888, 1068, 1071, 1149, 1151, 1168, 1169, 1356, 1370, 1374, 1376, 1428, 1428, 1484, 1487, 1509, 1512, 1551, 1553, 1555, 1570, 3239, 3239, 3240, 3240], "ζ = 1/2*": [5, 14, 26, 32, 45, 66, 91, 95, 136, 148, 152, 159, 164, 174, 182, 186, 192, 199, 208, 208, 211, 224, 235, 259, 268, 293, 304, 306, 324, 364, 378, 402, 446, 449, 468, 469, 498, 499, 627, 628, 636, 637, 680, 685, 740, 740, 750, 757, 770, 771, 833, 833, 836, 836, 844, 847, 876, 877, 888, 888, 1068, 1071, 1149, 1151, 1168, 1169, 1356, 1370, 1373, 1376, 1428, 1428, 1483, 1486, 1509, 1512, 1551, 1553, 1555, 1570, 3239, 3239, 3240, 3240], "ζ = 1": [8, 22, 28, 38, 48, 61, 92, 96, 131, 148, 152, 159, 164, 174, 182, 186, 192, 199, 208, 208, 210, 224, 235, 259, 268, 293, 304, 306, 324, 363, 378, 401, 447, 448, 468, 469, 498, 499, 627, 628, 636, 637, 680, 685, 740, 740, 750, 757, 770, 771, 833, 833, 835, 837, 843, 847, 876, 877, 888, 888, 1068, 1071, 1149, 1151, 1168, 1169, 1356, 1370, 1372, 1375, 1428, 1428, 1482, 1485, 1508, 1512, 1551, 1553, 1555, 1570, 3239, 3239, 3240, 3240]}, "(0, 0, ζ)": {"ζ = 0": [0, 0, 0, 36, 42, 70, 92, 95, 141, 148, 151, 164, 172, 174, 181, 186, 195, 199, 207, 210, 211, 225, 235, 251, 269, 298, 303, 320, 324, 359, 382, 402, 443, 446, 469, 469, 498, 499, 627, 628, 636, 639, 680, 684, 739, 740, 750, 757, 771, 782, 833, 834, 835, 836, 843, 847, 876, 877, 884, 888, 1068, 1071, 1149, 1151, 1168, 1169, 1355, 1364, 1370, 1374, 1425, 1428, 1460, 1484, 1509, 1521, 1551, 1553, 1559, 1567, 3239, 3239, 3240, 3240], "ζ = 1/4*": [34, 34, 46, 51, 68, 83, 100, 108, 129, 140, 148, 156, 169, 170, 179, 193, 194, 197, 198, 200, 205, 215, 231, 262, 280, 294, 304, 313, 341, 357, 388, 397, 442, 444, 472, 473, 495, 495, 625, 626, 638, 639, 676, 679, 726, 727, 755, 758, 782, 788, 832, 833, 840, 840, 846, 848, 876, 877, 883, 886, 1069, 1071, 1147, 1149, 1171, 1171, 1355, 1360, 1371, 1377, 1425, 1427, 1461, 1474, 1512, 1520, 1551, 1551, 1561, 1564, 3239, 3239, 3240, 3240], "ζ = 1/2": [46, 46, 58, 58, 102, 102, 110, 110, 128, 128, 144, 144, 166, 166, 181, 181, 190, 190, 195, 195, 202, 202, 250, 250, 298, 298, 303, 303, 354, 354, 392, 392, 441, 441, 475, 475, 493, 493, 624, 624, 639, 639, 673, 673, 718, 718, 758, 758, 793, 793, 832, 832, 839, 839, 854, 854, 877, 877, 884, 884, 1071, 1071, 1146, 1146, 1173, 1173, 1356, 1356, 1375, 1375, 1426, 1426, 1464, 1464, 1516, 1516, 1551, 1551, 1561, 1561, 3239, 3239, 3240, 3240]}}, "density_of_states": {"bin_width_cm-1": 200, "percent_of_modes": [22, 16, 7, 14, 12, 7, 5, 11, 1, 0, 0, 0, 0, 0, 0, 0, 5]}, "mean_frequency_cm-1": 790, "mean_frequency_by_element_cm-1": {"Mn": 193, "H": 1606, "C": 885, "O": 506, "S": 313}, "debye_temperature_of_the_mean_frequency_K": 1515, "widest_gap_cm-1": 1588, "branch_groups": [{"branches": 30, "range_cm-1": [0, 365], "kinetic_energy_percent": {"O": 42, "C": 25, "Mn": 19, "S": 12}}, {"branches": 2, "range_cm-1": [378, 402], "kinetic_energy_percent": {"O": 62, "C": 22, "S": 11}}, {"branches": 2, "range_cm-1": [438, 450], "kinetic_energy_percent": {"O": 50, "S": 33, "C": 15}}, {"branches": 2, "range_cm-1": [468, 476], "kinetic_energy_percent": {"C": 70, "S": 12, "H": 11}}, {"branches": 2, "range_cm-1": [486, 503], "kinetic_energy_percent": {"O": 71, "C": 24}}, {"branches": 4, "range_cm-1": [620, 643], "kinetic_energy_percent": {"C": 59, "O": 27}}, {"branches": 2, "range_cm-1": [672, 685], "kinetic_energy_percent": {"C": 58, "O": 21, "S": 14}}, {"branches": 6, "range_cm-1": [715, 793], "kinetic_energy_percent": {"C": 45, "H": 30, "O": 23}}, {"branches": 6, "range_cm-1": [827, 856], "kinetic_energy_percent": {"C": 53, "H": 25, "O": 21}}, {"branches": 4, "range_cm-1": [876, 889], "kinetic_energy_percent": {"C": 63, "H": 19, "S": 14}}, {"branches": 2, "range_cm-1": [1067, 1071], "kinetic_energy_percent": {"C": 54, "O": 31, "H": 15}}, {"branches": 2, "range_cm-1": [1145, 1151], "kinetic_energy_percent": {"H": 59, "C": 28, "O": 11}}, {"branches": 2, "range_cm-1": [1168, 1174], "kinetic_energy_percent": {"H": 61, "C": 36}}, {"branches": 4, "range_cm-1": [1349, 1379], "kinetic_energy_percent": {"C": 66, "O": 29}}, {"branches": 2, "range_cm-1": [1422, 1428], "kinetic_energy_percent": {"C": 95}}, {"branches": 2, "range_cm-1": [1460, 1487], "kinetic_energy_percent": {"C": 90}}, {"branches": 2, "range_cm-1": [1508, 1529], "kinetic_energy_percent": {"C": 89}}, {"branches": 4, "range_cm-1": [1548, 1651], "kinetic_energy_percent": {"C": 75, "O": 25}}, {"branches": 4, "range_cm-1": [3239, 3240], "kinetic_energy_percent": {"H": 91}}], "zero_point_energy_meV_per_atom": 146.8, "vibrational_free_energy_meV_per_atom": {"50 K": 147, "100 K": 145, "200 K": 138, "298 K": 127, "600 K": 66, "1000 K": -58}, "vibrational_entropy_J_per_K_mol_atoms": {"50 K": 1.3, "100 K": 4.0, "200 K": 9.1, "298 K": 13.5, "600 K": 24.5, "1000 K": 34.8}, "isochoric_heat_capacity_J_per_K_mol_atoms": {"50 K": 2.4, "100 K": 5.5, "200 K": 9.6, "298 K": 12.6, "600 K": 18.5, "1000 K": 21.6}, "isochoric_specific_heat_at_298_K_J_per_g_K": 0.786, "mean_on_site_force_constant_N_per_m": {"Mn": 150, "H": 226, "C": 762, "O": 404, "S": 339}, "rms_displacement_along_one_axis_at_298_K_Å": null, "rms_displacement_along_one_axis_at_0_K_Å": null, "rms_displacement_by_axis_at_298_K_Å": null}, "ground_state": {"method": "r²SCAN+rVV10", "program": "dft", "energy_above_hull_meV_per_atom": 200, "magnetic_order": "antiferromagnetic"}, "notes_on_the_results": {"notes": ["No mode is imaginary at the wavevectors that were calculated. Between them the interpolation dips to 12i cm⁻¹ in a few modes, which is probably its own error.", "The mode of 8 cm⁻¹ at the zone-boundary point q = (1, 0, 0) ≡ (0, 1, 0) is within the calculation's noise of zero, and so might be imaginary.", "The optical frequencies at Γ are without the shift of the longitudinal modes, which takes none above the highest.", "The zone's boundary is listed only where a wave doubles the cell. The softest mode there has 32% of its kinetic energy on O, 31% on C and 28% on Mn, and moves the atoms mostly along a.", "The displacements are unsettled and may be far off, and the sums at 50 to 200 K are less sure than the rest, since they rest on the longest waves, which the interpolation makes too soft.", "The forces are those of its calculated antiferromagnetic order at 0 K.", "The dispersion's lines are in the reciprocal axes of the conventional cell, and run from Γ up to the wave that doubles the primitive cell. A point with * is interpolated, which is least sure for the lowest branches, and can make a real mode imaginary. At ζ = 0 the longitudinal modes have their shift for that direction. On a superlattice under 10 Å across, a low mode with * can be off by half or more, as one was in our test of HfVGe. The moments make some equivalent directions unlike. Each line is only one of those, and its indices don't say which. Here the interpolation may well make the lowest modes too soft."]}, "run_times": {"this_property": ["r²SCAN+rVV10 single point, 379 runs (spin-polarised): from 39 s (56 atoms, 48 k-points) to 2.7 min (112 atoms, 24 k-points) on 16 vCPUs, summing to 10 h.", "PBEsol+U single point (56 atoms, 18 k-points, spin-polarised): 18 s on 16 vCPUs (AMD EPYC).", "PBEsol+U relaxation, 2 runs (56 atoms, spin-polarised): 42 s (18 k-points, 11 steps) and 51 s (72 k-points, 2 steps) on 16 vCPUs (AMD EPYC).", "PBEsol+U single point with band energies, 3 runs (56 atoms, 72 k-points, spin-polarised): from 48 s (bands at 15 k-points) to 83 s (bands at 46 k-points) on 16 vCPUs (AMD EPYC), summing to 3.4 min.", "PBEsol+U DFPT permittivity and Born charges with their ground state (56 atoms, 18 k-points, further k-points of its own for the field's response, spin-polarised): 74 s on 16 vCPUs (AMD EPYC).", "phonopy, phonon spectrum and thermal properties from given force constants (28 atoms): 16 s on 4 vCPUs (AMD EPYC).", "phonopy, phonon density of states from given force constants (28 atoms): 6 s on 4 vCPUs (AMD EPYC).", "phonopy, phonon dispersion from given force constants (28 atoms): 3 s on 4 vCPUs (AMD EPYC).", "Together these used 164 vCPU-hours."]}}